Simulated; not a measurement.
{"formula": "K2Ag2GeS4", "space_group": "Fddd", "property": "phonon spectrum", "method": {"name": "harmonic phonons by finite displacements in r²SCAN", "program": "The DFT code for the forces and phonopy 4.13 for the interpolation, with our own scripts for the force constants and sums", "known_error": "In our tests of r²SCAN on insulators without moments, the highest optical frequency at Γ, without any longitudinal shift, was typically 1.3% from the measured one (91 crystals) and the entropy at 298 K 1.2% (62), with nine in ten within about 6 and 4%, but one soft polar mode was 30% too low."}, "notes": ["The force constants are from frozen waves at 5 distinct wavevectors, on a superlattice that is at least 12 Å across.", "The LO–TO splitting is from Born charges and ε∞ found by perturbation theory with r²SCAN.", "The sums over the modes are given whether or not the crystal survives to each temperature, and leave out anharmonicity and thermal expansion.", "An instability between the calculated wavevectors could be missed, as could a weak one to a uniform strain.", "The Debye temperature is that of a Debye spectrum with the same mean frequency, and can lie far from the usual one, which rests on the sound waves.", "The dispersion's lines are in the reciprocal axes of the conventional cell, and run from Γ up to the wave that doubles the primitive cell. A point with * is interpolated, which is least sure for the lowest branches, and can make a real mode imaginary. At ζ = 0 the longitudinal modes have their shift for that direction.", "Wavevectors q are in the reciprocal axes of the conventional cell. After ≡ comes the shortest equivalent one.", "The remaining notes are on the crystal's structure and ground state.", "The crystal's relaxation began in space group C2/c with 18 atoms in the primitive cell, and ended within 0.03 Å of the higher symmetry of space group Fddd.", "r²SCAN puts Cu's and Ag's filled d levels too high, so such a compound's gap is typically 0.6 to 1.1 eV too narrow, and can close."], "structure": {"origin_choice": 2, "cell": {"a": 6.378, "b": 13.378, "c": 21.075}, "sites": [["K", "16g", 0.125, 0.125, 0.3123], ["Ag", "16g", 0.125, 0.125, 0.5516], ["Ge", "8a", 0.125, 0.125, 0.125], ["S", "32h", 0.0668, 0.273, 0.4357]], "relaxed_in": "r²SCAN", "starting_structure": "a measured one from the Crystallography Open Database"}, "values": {"has_imaginary_modes": false, "highest_frequency_cm-1": 397, "optical_frequencies_at_gamma_cm-1": [30, 31, 37, 38, 46, 47, 48, 58, 59, 63, 66, 68, 73, 74, 80, 92, 93, 101, 104, 107, 112, 115, 121, 124, 125, 132, 139, 150, 154, 167, 171, 181, 190, 202, 202, 232, 232, 273, 275, 292, 297, 305, 313, 333, 347, 348, 358, 364, 368, 383, 391], "frequencies_at_zone_boundary_cm-1": {"q = (0, 0, 1)": [24, 24, 31, 31, 32, 32, 40, 40, 55, 55, 60, 60, 61, 61, 76, 76, 77, 77, 86, 86, 94, 94, 112, 112, 114, 114, 133, 133, 138, 138, 151, 151, 169, 169, 184, 184, 211, 211, 231, 231, 274, 274, 294, 294, 310, 310, 340, 340, 353, 353, 378, 378, 387, 387], "q = (0, 1, 0)": [26, 26, 31, 31, 46, 46, 47, 47, 58, 58, 60, 60, 67, 67, 74, 74, 79, 79, 87, 87, 101, 101, 103, 103, 118, 118, 129, 129, 143, 143, 158, 158, 170, 170, 183, 183, 198, 198, 229, 229, 272, 272, 295, 295, 314, 314, 338, 338, 353, 353, 377, 377, 387, 387], "q = (1/2, 1/2, 1/2)": [28, 30, 34, 39, 47, 49, 51, 53, 54, 58, 62, 63, 64, 69, 70, 73, 80, 81, 86, 89, 90, 98, 102, 103, 113, 115, 121, 128, 129, 130, 144, 146, 160, 160, 176, 182, 201, 202, 269, 270, 277, 277, 282, 284, 299, 301, 342, 346, 353, 363, 364, 379, 382, 397], "q = (1, 0, 0) ≡ (0, 1, 1)": [29, 29, 34, 34, 46, 46, 49, 49, 49, 49, 58, 58, 59, 59, 72, 72, 79, 79, 89, 89, 102, 102, 109, 109, 125, 125, 132, 132, 137, 137, 156, 156, 171, 171, 182, 182, 198, 198, 229, 229, 272, 272, 295, 295, 313, 313, 337, 337, 360, 360, 367, 367, 389, 389]}, "dispersion_cm-1": {"(ζ, 0, 0)": {"ζ = 0": [0, 0, 0, 30, 31, 37, 45, 46, 47, 48, 58, 59, 63, 68, 73, 74, 74, 80, 92, 93, 101, 104, 107, 112, 115, 124, 125, 126, 132, 139, 150, 154, 170, 171, 181, 190, 202, 202, 232, 232, 273, 275, 297, 298, 305, 313, 333, 347, 358, 364, 368, 382, 383, 391], "ζ = 1/2*": [23, 28, 35, 43, 46, 47, 51, 53, 54, 55, 62, 64, 67, 68, 73, 74, 79, 80, 85, 86, 92, 93, 104, 109, 109, 119, 122, 126, 131, 133, 141, 148, 159, 160, 175, 183, 200, 202, 269, 271, 276, 277, 281, 284, 298, 302, 341, 346, 354, 362, 364, 379, 385, 393], "ζ = 1": [29, 29, 34, 34, 46, 46, 49, 49, 49, 49, 58, 58, 59, 59, 72, 72, 79, 79, 89, 89, 102, 102, 109, 109, 125, 125, 132, 132, 137, 137, 156, 156, 171, 171, 182, 182, 198, 198, 229, 229, 272, 272, 295, 295, 313, 313, 337, 337, 360, 360, 367, 367, 389, 389]}, "(0, ζ, 0)": {"ζ = 0": [0, 0, 0, 30, 31, 37, 38, 47, 48, 54, 58, 59, 63, 66, 68, 74, 75, 80, 92, 95, 101, 104, 107, 115, 121, 124, 125, 125, 132, 139, 150, 160, 167, 171, 181, 190, 202, 202, 232, 232, 273, 275, 292, 297, 313, 313, 333, 347, 348, 358, 364, 383, 386, 391], "ζ = 1/2*": [19, 20, 30, 33, 34, 41, 42, 47, 50, 56, 60, 61, 63, 65, 70, 74, 77, 80, 87, 94, 101, 103, 105, 111, 112, 124, 127, 131, 138, 140, 154, 160, 168, 171, 180, 188, 200, 201, 230, 231, 273, 273, 293, 296, 313, 314, 335, 343, 350, 356, 368, 385, 386, 387], "ζ = 1": [26, 26, 31, 31, 46, 46, 47, 47, 58, 58, 60, 60, 67, 67, 74, 74, 79, 79, 87, 87, 101, 101, 103, 103, 118, 118, 129, 129, 143, 143, 158, 158, 170, 170, 183, 183, 198, 198, 229, 229, 272, 272, 295, 295, 314, 314, 338, 338, 353, 353, 377, 377, 387, 387]}, "(0, 0, ζ)": {"ζ = 0": [0, 0, 0, 30, 31, 37, 38, 46, 47, 56, 58, 59, 63, 66, 68, 73, 74, 80, 92, 93, 101, 104, 107, 112, 115, 121, 125, 132, 134, 139, 150, 154, 167, 171, 181, 190, 202, 216, 232, 232, 273, 275, 292, 297, 305, 313, 333, 347, 348, 364, 368, 383, 383, 391], "ζ = 1/2*": [13, 17, 23, 31, 33, 34, 41, 41, 53, 57, 58, 61, 61, 63, 66, 75, 76, 80, 92, 93, 95, 98, 108, 113, 115, 117, 127, 135, 137, 138, 150, 153, 168, 171, 181, 188, 205, 215, 231, 232, 273, 275, 292, 295, 307, 312, 335, 345, 349, 359, 373, 382, 384, 390], "ζ = 1": [24, 24, 31, 31, 32, 32, 40, 40, 55, 55, 60, 60, 61, 61, 76, 76, 77, 77, 86, 86, 94, 94, 112, 112, 114, 114, 133, 133, 138, 138, 151, 151, 169, 169, 184, 184, 211, 211, 231, 231, 274, 274, 294, 294, 310, 310, 340, 340, 353, 353, 378, 378, 387, 387]}}, "density_of_states": {"bin_width_cm-1": 20, "percent_of_modes": [0, 7, 12, 12, 9, 7, 8, 4, 5, 3, 3, 1, 1, 5, 5, 3, 1, 5, 4, 4]}, "mean_frequency_cm-1": 164, "mean_frequency_by_element_cm-1": {"K": 98, "Ag": 79, "Ge": 207, "S": 229}, "debye_temperature_of_the_mean_frequency_K": 315, "widest_gap_cm-1": 19, "branch_groups": [{"branches": 36, "range_cm-1": [0, 190], "kinetic_energy_percent": {"K": 33, "Ag": 30, "S": 27}}, {"branches": 2, "range_cm-1": [198, 216], "kinetic_energy_percent": {"S": 81, "Ge": 14}}, {"branches": 8, "range_cm-1": [229, 314], "kinetic_energy_percent": {"S": 84, "Ag": 13}}, {"branches": 8, "range_cm-1": [333, 397], "kinetic_energy_percent": {"S": 73, "Ge": 26}}], "zero_point_energy_meV_per_atom": 30.5, "vibrational_free_energy_meV_per_atom": {"50 K": 29, "100 K": 23, "200 K": -1, "298 K": -36, "600 K": -186, "1000 K": -443}, "vibrational_entropy_J_per_K_mol_atoms": {"50 K": 7.2, "100 K": 16.3, "200 K": 29.6, "298 K": 38.5, "600 K": 55.3, "1000 K": 67.9}, "isochoric_heat_capacity_J_per_K_mol_atoms": {"50 K": 10.1, "100 K": 16.3, "200 K": 21.5, "298 K": 23.2, "600 K": 24.5, "1000 K": 24.8}, "isochoric_specific_heat_at_298_K_J_per_g_K": 0.422, "mean_on_site_force_constant_N_per_m": {"K": 25, "Ag": 75, "Ge": 255, "S": 120}, "rms_displacement_along_one_axis_at_298_K_Å": {"K": 0.189, "Ag": 0.181, "Ge": 0.117, "S": 0.139}, "rms_displacement_along_one_axis_at_0_K_Å": {"K": 0.073, "Ag": 0.055, "Ge": 0.044, "S": 0.059}, "rms_displacement_by_axis_at_298_K_Å": {"K": {"a": 0.228, "b": 0.185, "c": 0.145}, "Ag": {"a": 0.131, "b": 0.18, "c": 0.22}, "Ge": {"a": 0.112, "b": 0.118, "c": 0.119}, "S": {"a": 0.135, "b": 0.137, "c": 0.144}}}, "ground_state": {"method": "r²SCAN", "program": "dft", "energy_above_hull_meV_per_atom": 0, "magnetic_order": "none"}, "notes_on_the_results": {"notes": ["The optical frequencies at Γ are without the shift of the longitudinal modes, which takes none above the highest.", "The zone's boundary is listed only where a wave doubles the cell. The softest mode there has 57% of its kinetic energy on Ag, 17% on S and 17% on K, and moves the atoms mostly along b. Ag moves furthest."]}, "run_times": {"this_property": ["r²SCAN single point (18 atoms, 96 k-points): 30 s on 4 vCPUs (AMD EPYC).", "r²SCAN single point, 65 runs: from 20 s (18 atoms, 96 k-points) to 89 s (36 atoms, 48 k-points) on 16 vCPUs, summing to 48 min.", "r²SCAN DFPT permittivity and Born charges with their ground state (18 atoms, 48 k-points, further k-points of its own for the field's response): 75 s on 16 vCPUs (AMD EPYC).", "phonopy, phonon spectrum and thermal properties from given force constants (18 atoms): 7 s on 4 vCPUs (AMD EPYC).", "phonopy, phonon density of states from given force constants (18 atoms): 4 s on 4 vCPUs (AMD EPYC).", "phonopy, phonon dispersion from given force constants (18 atoms): 2 s on 4 vCPUs (AMD EPYC).", "Together these used 13 vCPU-hours."]}}